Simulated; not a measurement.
{"formula": "La3Zn3Si2", "space_group": "Cmcm", "property": "plasma frequency and Fermi velocity", "method": {"name": "r²SCAN", "program": "The DFT code and BoltzTraP2 26.3.1", "known_error": "In our tests on 28 metals, its plasma frequencies missed the measured ones by 13% in the median and were mostly too high, most of all in the magnets Fe and FeSn, at 1.7 and 2.6 times the measured."}, "notes": ["BoltzTraP2 interpolated the bands from 723 irreducible k-points. The sums over the Fermi surface are at 300 K, without spin–orbit coupling. The plasma frequency is Drude's, unscreened. All electrons are taken to have one mean free path λ, which isn't calculated. Correlations that make electrons heavier are left out."], "structure": {"cell": {"a": 4.199, "b": 11.594, "c": 15.804}, "sites": [["La", "4c", 0, 0.0522, 0.25], ["La", "8f", 0, 0.349, 0.0916], ["Zn", "4c", 0, 0.772, 0.25], ["Zn", "8f", 0, 0.0749, 0.0528], ["Si", "8f", 0, 0.3552, 0.6164]], "relaxed_in": "r²SCAN", "starting_structure": "a calculated one from the Alexandria database"}, "values": {"plasma_frequency_eV": 2.0, "rms_fermi_velocity_1e5_m_per_s": 2.74, "resistivity_times_mean_free_path_1e-16_ohm_m2": 35.7, "lowest_plasma_frequency_eV": 1.59, "highest_plasma_frequency_eV": 2.55, "resistivity_times_mean_free_path_along_best_axis_1e-16_ohm_m2": 23.1, "resistivity_times_mean_free_path_along_worst_axis_1e-16_ohm_m2": 54.3}, "ground_state": {"method": "r²SCAN", "program": "dft", "energy_above_hull_meV_per_atom": 41, "magnetic_order": "none"}, "notes_on_the_results": {"notes": ["The plasma frequency is 2.55 eV along a, 1.73 along c and 1.59 along b, with a root mean square of 2.00. On their own k-mesh, these sums have 0.49 states per eV and atom at the Fermi level.", "The resistivity times λ is 23.1 × 10⁻¹⁶ Ω m² along a, 44.6 along c and 54.3 along b, with a harmonic mean of 35.7."]}, "run_times": {"this_property": ["r²SCAN single point with band energies, 7 runs (16 atoms, 180 k-points): from 18 s (bands at 50 k-points) to 81 s (bands at 320 k-points) on 16 vCPUs (AMD EPYC), summing to 6.0 min.", "BoltzTraP2, band interpolation and Boltzmann transport, 4 runs (16 atoms, 9 bands): from 2 s (50 irreducible k-points) to 5 s (723 irreducible k-points) on 4 vCPUs (AMD EPYC), summing to 13 s.", "Together these used 97 vCPU-minutes."]}}